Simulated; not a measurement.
{"material": "amorphous In₀.₇B₀.₃O₁.₀₉N₀.₂₇ on 4H-SiC", "family": "amorphous insulators on GaN and silicon carbide", "design": {"channel": "4H-SiC", "host": "In", "guest": "B", "share": 0.3, "nitrogen": 0.2}, "what": "one periodic stack of amorphous In₀.₇B₀.₃O₁.₀₉N₀.₂₇ and 4H-SiC(0001), with two interfaces", "formula": "In35B15C120H24N16O63Si120", "method": "Quenched from the melt with the learned potential PET-MAD, and partly relaxed in r²SCAN with the channel's inner planes held. The barriers use this stack's line-up, HSE06 edges for the channel, and dielectric-dependent PBE0 edges for the vibrating glass. The channel is two mirrored halves, whose backs are capped with hydrogen and face each other across a gap.", "check_against_measurements": {"summary": "Barriers for holes were compared with 18 photoemission values from three groups, mostly of simple oxides on GaN. A change of insulator within one group's values was 0.63 eV off, against 1.03 eV for predicting no change, but among the metal oxides alone it was hardly better than predicting no change. Barriers for electrons failed the same check (1.6 eV off, no better than no change), and oxynitrides, the interface's own dipole and the other properties are unchecked.", "properties": {"barrier for holes": {"bar": "missed, with an error in a change of 0.63 eV, where 0.5 was allowed and predicting no change gives 1.03", "least_change_taken_as_resolved": "0.65 eV"}}, "failed": {"barrier for electrons": "an error in a change of 1.63 eV, against a bar of 0.50 and 1.60 for predicting no change"}}, "caveats": ["By our own rule, a cell is partly crystallised if its cations' strongest Bragg peak is over half a perfect crystal's. Glassy ones have 0.15 to 0.4 of it, and some lie between.", "The hybrid's gaps of these glasses can miss those of real films by about 2 eV either way. Silica's is 9.9 eV against a measured 8.9 (Afanas'ev and Stesmans, 2000), and MgO's barriers on GaN are 2.3 eV for holes and 0.1 for electrons, against a measured 1.2 and 2.8 (Supardan and colleagues, 2019)."], "caution": "Some of these results are doubtful; see the notes after them.", "quench_ps": 13.8, "partly_crystallised": false, "strongest_bragg_peak_of_the_cations": 0.155, "barriers_ev": {"electrons": -1.732, "holes": 1.494}, "r2scan_gap_at_one_k_point_ev": 1.223, "largest_force_left_ev_angstrom": 0.035, "structure_from_learned_potential": {"lattice_angstrom": [[9.228, 5.328, 0.0], [-9.228, 5.328, 0.0], [0.0, 0.0, 46.806]], "sites_fractional": [["Si", 0.0044, 0.5056, 0.5866], ["Si", 0.1703, 0.8398, 0.5836], ["Si", 0.004, 0.0052, 0.5873], ["Si", 0.1704, 0.3384, 0.5857], ["Si", 0.3395, 0.6807, 0.5872], ["Si", 0.3367, 0.1696, 0.5857], ["Si", 0.5056, 0.5051, 0.5855], ["Si", 0.6704, 0.8389, 0.5858], ["Si", 0.5021, 0.0082, 0.5828], ["Si", 0.6701, 0.3376, 0.586], ["Si", 0.8344, 0.6694, 0.5855], ["Si", 0.8399, 0.1732, 0.5861], ["C", 0.1701, 0.6708, 0.5724], ["C", 0.3352, 0.0058, 0.5702], ["C", 0.1699, 0.171, 0.5727], ["C", 0.3379, 0.5084, 0.5736], ["C", 0.5046, 0.84, 0.572], ["C", 0.5035, 0.3373, 0.5725], ["C", 0.6689, 0.6715, 0.5719], ["C", 0.8372, 0.0047, 0.5728], ["C", 0.6731, 0.1738, 0.5719], ["C", 0.8366, 0.5032, 0.5726], ["C", 0.0006, 0.8374, 0.5722], ["C", 0.0047, 0.3395, 0.5723], ["Si", 0.1672, 0.6667, 0.5319], ["Si", 0.3333, 0.0011, 0.5309], ["Si", 0.1668, 0.167, 0.5322], ["Si", 0.334, 0.5017, 0.5324], ["Si", 0.5005, 0.8337, 0.5317], ["Si", 0.5005, 0.3338, 0.5319], ["Si", 0.6669, 0.6676, 0.5318], ["Si", 0.8341, 0.0008, 0.5322], ["Si", 0.6683, 0.1684, 0.5317], ["Si", 0.8339, 0.5003, 0.5321], ["Si", 0.9996, 0.8342, 0.532], ["Si", 0.0007, 0.3344, 0.532], ["C", 0.1667, 0.5, 0.5184], ["C", 0.3333, 0.8333, 0.5184], ["C", 0.1667, 1.0, 0.5184], ["C", 0.3333, 0.3333, 0.5184], ["C", 0.5, 0.6667, 0.5184], ["C", 0.5, 0.1667, 0.5184], ["C", 0.6667, 0.5, 0.5184], ["C", 0.8333, 0.8333, 0.5184], ["C", 0.6667, 1.0, 0.5184], ["C", 0.8333, 0.3333, 0.5184], ["C", 0.0, 0.6667, 0.5184], ["C", 0.0, 0.1667, 0.5184], ["Si", 0.1667, 0.5, 0.4779], ["Si", 0.3333, 0.8333, 0.4779], ["Si", 0.1667, 1.0, 0.4779], ["Si", 0.3333, 0.3333, 0.4779], ["Si", 0.5, 0.6667, 0.4779], ["Si", 0.5, 0.1667, 0.4779], ["Si", 0.6667, 0.5, 0.4779], ["Si", 0.8333, 0.8333, 0.4779], ["Si", 0.6667, 1.0, 0.4779], ["Si", 0.8333, 0.3333, 0.4779], ["Si", 0.0, 0.6667, 0.4779], ["Si", 0.0, 0.1667, 0.4779], ["C", 0.1667, 0.6667, 0.4644], ["C", 0.3333, 0.0, 0.4644], ["C", 0.1667, 0.1667, 0.4644], ["C", 0.3333, 0.5, 0.4644], ["C", 0.5, 0.8333, 0.4644], ["C", 0.5, 0.3333, 0.4644], ["C", 0.6667, 0.6667, 0.4644], ["C", 0.8333, 0.0, 0.4644], ["C", 0.6667, 0.1667, 0.4644], ["C", 0.8333, 0.5, 0.4644], ["C", 0.0, 0.8333, 0.4644], ["C", 0.0, 0.3333, 0.4644], ["Si", 0.1667, 0.6667, 0.4241], ["Si", 0.3333, 0.0, 0.4241], ["Si", 0.1667, 0.1667, 0.4241], ["Si", 0.3333, 0.5, 0.4241], ["Si", 0.5, 0.8333, 0.4241], ["Si", 0.5, 0.3333, 0.4241], ["Si", 0.6667, 0.6667, 0.4241], ["Si", 0.8333, 0.0, 0.4241], ["Si", 0.6667, 0.1667, 0.4241], ["Si", 0.8333, 0.5, 0.4241], ["Si", 0.0, 0.8333, 0.4241], ["Si", 0.0, 0.3333, 0.4241], ["C", 1.0, 0.5, 0.4108], ["C", 0.1667, 0.8333, 0.4108], ["C", 0.0, 0.0, 0.4108], ["C", 0.1667, 0.3333, 0.4108], ["C", 0.3333, 0.6667, 0.4108], ["C", 0.3333, 0.1667, 0.4108], ["C", 0.5, 0.5, 0.4108], ["C", 0.6667, 0.8333, 0.4108], ["C", 0.5, 1.0, 0.4108], ["C", 0.6667, 0.3333, 0.4108], ["C", 0.8333, 0.6667, 0.4108], ["C", 0.8333, 0.1667, 0.4108], ["Si", 1.0, 0.5, 0.3703], ["Si", 0.1667, 0.8333, 0.3703], ["Si", 0.0, 0.0, 0.3703], ["Si", 0.1667, 0.3333, 0.3703], ["Si", 0.3333, 0.6667, 0.3703], ["Si", 0.3333, 0.1667, 0.3703], ["Si", 0.5, 0.5, 0.3703], ["Si", 0.6667, 0.8333, 0.3703], ["Si", 0.5, 1.0, 0.3703], ["Si", 0.6667, 0.3333, 0.3703], ["Si", 0.8333, 0.6667, 0.3703], ["Si", 0.8333, 0.1667, 0.3703], ["C", 0.1667, 0.6667, 0.3568], ["C", 0.3333, 0.0, 0.3568], ["C", 0.1667, 0.1667, 0.3568], ["C", 0.3333, 0.5, 0.3568], ["C", 0.5, 0.8333, 0.3568], ["C", 0.5, 0.3333, 0.3568], ["C", 0.6667, 0.6667, 0.3568], ["C", 0.8333, 0.0, 0.3568], ["C", 0.6667, 0.1667, 0.3568], ["C", 0.8333, 0.5, 0.3568], ["C", 0.0, 0.8333, 0.3568], ["C", 0.0, 0.3333, 0.3568], ["H", 0.1667, 0.6667, 0.334], ["H", 0.3333, 0.0, 0.334], ["H", 0.1667, 0.1667, 0.334], ["H", 0.3333, 0.5, 0.334], ["H", 0.5, 0.8333, 0.334], ["H", 0.5, 0.3333, 0.334], ["H", 0.6667, 0.6667, 0.334], ["H", 0.8333, 0.0, 0.334], ["H", 0.6667, 0.1667, 0.334], ["H", 0.8333, 0.5, 0.334], ["H", 0.0, 0.8333, 0.334], ["H", 0.0, 0.3333, 0.334], ["Si", 0.9992, 0.504, 0.0013], ["Si", 0.1613, 0.8251, 0.9998], ["Si", 0.9935, 0.9939, 0.9994], ["Si", 0.1561, 0.3281, 0.9968], ["Si", 0.3326, 0.6633, 0.9993], ["Si", 0.3295, 0.1571, 0.9959], ["Si", 0.4983, 0.4942, 0.0003], ["Si", 0.6695, 0.8318, 0.0012], ["Si", 0.4946, 0.0016, 0.0002], ["Si", 0.6626, 0.3372, 0.9996], ["Si", 0.8311, 0.6711, 1.0], ["Si", 0.8326, 0.168, 0.0017], ["C", 0.1686, 0.6653, 0.0143], ["C", 0.3261, 0.9952, 0.0133], ["C", 0.1636, 0.1639, 0.0103], ["C", 0.3288, 0.4939, 0.0115], ["C", 0.5007, 0.8332, 0.0123], ["C", 0.4932, 0.3265, 0.0132], ["C", 0.6629, 0.6633, 0.0143], ["C", 0.832, 0.0, 0.0144], ["C", 0.6651, 0.1696, 0.0128], ["C", 0.8308, 0.5027, 0.013], ["C", 0.9989, 0.8321, 0.0138], ["C", 0.9986, 0.3356, 0.0138], ["Si", 0.1676, 0.6669, 0.0541], ["Si", 0.3315, 0.9995, 0.0534], ["Si", 0.1668, 0.1664, 0.0523], ["Si", 0.3318, 0.4982, 0.0529], ["Si", 0.5, 0.8332, 0.0534], ["Si", 0.4981, 0.3312, 0.0534], ["Si", 0.666, 0.6658, 0.0541], ["Si", 0.8333, 1.0, 0.0542], ["Si", 0.6663, 0.1676, 0.0535], ["Si", 0.8327, 0.5007, 0.0536], ["Si", 0.0002, 0.8334, 0.0538], ["Si", 0.0005, 0.3341, 0.0539], ["C", 0.1667, 0.5, 0.0671], ["C", 0.3333, 0.8333, 0.0671], ["C", 0.1667, 1.0, 0.0671], ["C", 0.3333, 0.3333, 0.0671], ["C", 0.5, 0.6667, 0.0671], ["C", 0.5, 0.1667, 0.0671], ["C", 0.6667, 0.5, 0.0671], ["C", 0.8333, 0.8333, 0.0671], ["C", 0.6667, 1.0, 0.0671], ["C", 0.8333, 0.3333, 0.0671], ["C", 0.0, 0.6667, 0.0671], ["C", 0.0, 0.1667, 0.0671], ["Si", 0.1667, 0.5, 0.1076], ["Si", 0.3333, 0.8333, 0.1076], ["Si", 0.1667, 1.0, 0.1076], ["Si", 0.3333, 0.3333, 0.1076], ["Si", 0.5, 0.6667, 0.1076], ["Si", 0.5, 0.1667, 0.1076], ["Si", 0.6667, 0.5, 0.1076], ["Si", 0.8333, 0.8333, 0.1076], ["Si", 0.6667, 1.0, 0.1076], ["Si", 0.8333, 0.3333, 0.1076], ["Si", 0.0, 0.6667, 0.1076], ["Si", 0.0, 0.1667, 0.1076], ["C", 0.1667, 0.6667, 0.1211], ["C", 0.3333, 0.0, 0.1211], ["C", 0.1667, 0.1667, 0.1211], ["C", 0.3333, 0.5, 0.1211], ["C", 0.5, 0.8333, 0.1211], ["C", 0.5, 0.3333, 0.1211], ["C", 0.6667, 0.6667, 0.1211], ["C", 0.8333, 0.0, 0.1211], ["C", 0.6667, 0.1667, 0.1211], ["C", 0.8333, 0.5, 0.1211], ["C", 0.0, 0.8333, 0.1211], ["C", 0.0, 0.3333, 0.1211], ["Si", 0.1667, 0.6667, 0.1614], ["Si", 0.3333, 0.0, 0.1614], ["Si", 0.1667, 0.1667, 0.1614], ["Si", 0.3333, 0.5, 0.1614], ["Si", 0.5, 0.8333, 0.1614], ["Si", 0.5, 0.3333, 0.1614], ["Si", 0.6667, 0.6667, 0.1614], ["Si", 0.8333, 0.0, 0.1614], ["Si", 0.6667, 0.1667, 0.1614], ["Si", 0.8333, 0.5, 0.1614], ["Si", 0.0, 0.8333, 0.1614], ["Si", 0.0, 0.3333, 0.1614], ["C", 1.0, 0.5, 0.1747], ["C", 0.1667, 0.8333, 0.1747], ["C", 0.0, 0.0, 0.1747], ["C", 0.1667, 0.3333, 0.1747], ["C", 0.3333, 0.6667, 0.1747], ["C", 0.3333, 0.1667, 0.1747], ["C", 0.5, 0.5, 0.1747], ["C", 0.6667, 0.8333, 0.1747], ["C", 0.5, 1.0, 0.1747], ["C", 0.6667, 0.3333, 0.1747], ["C", 0.8333, 0.6667, 0.1747], ["C", 0.8333, 0.1667, 0.1747], ["Si", 1.0, 0.5, 0.2152], ["Si", 0.1667, 0.8333, 0.2152], ["Si", 0.0, 0.0, 0.2152], ["Si", 0.1667, 0.3333, 0.2152], ["Si", 0.3333, 0.6667, 0.2152], ["Si", 0.3333, 0.1667, 0.2152], ["Si", 0.5, 0.5, 0.2152], ["Si", 0.6667, 0.8333, 0.2152], ["Si", 0.5, 1.0, 0.2152], ["Si", 0.6667, 0.3333, 0.2152], ["Si", 0.8333, 0.6667, 0.2152], ["Si", 0.8333, 0.1667, 0.2152], ["C", 0.1667, 0.6667, 0.2286], ["C", 0.3333, 0.0, 0.2286], ["C", 0.1667, 0.1667, 0.2286], ["C", 0.3333, 0.5, 0.2286], ["C", 0.5, 0.8333, 0.2286], ["C", 0.5, 0.3333, 0.2286], ["C", 0.6667, 0.6667, 0.2286], ["C", 0.8333, 0.0, 0.2286], ["C", 0.6667, 0.1667, 0.2286], ["C", 0.8333, 0.5, 0.2286], ["C", 0.0, 0.8333, 0.2286], ["C", 0.0, 0.3333, 0.2286], ["H", 0.1667, 0.6667, 0.2515], ["H", 0.3333, 0.0, 0.2515], ["H", 0.1667, 0.1667, 0.2515], ["H", 0.3333, 0.5, 0.2515], ["H", 0.5, 0.8333, 0.2515], ["H", 0.5, 0.3333, 0.2515], ["H", 0.6667, 0.6667, 0.2515], ["H", 0.8333, 0.0, 0.2515], ["H", 0.6667, 0.1667, 0.2515], ["H", 0.8333, 0.5, 0.2515], ["H", 0.0, 0.8333, 0.2515], ["H", 0.0, 0.3333, 0.2515], ["In", 0.6835, 0.1118, 0.71], ["O", 0.3353, 0.9664, 0.6702], ["B", 0.0802, 0.6577, 0.9508], ["N", 0.6781, 0.3209, 0.844], ["In", 0.7254, 0.6311, 0.7707], ["In", 0.5435, 0.9022, 0.6458], ["O", 0.4498, 0.0594, 0.7894], ["In", 0.6222, 0.9365, 0.7686], ["N", 0.155, 0.8446, 0.8466], ["O", 0.4177, 0.4999, 0.8249], ["O", 0.8485, 0.1774, 0.9669], ["In", 0.4976, 0.1607, 0.65], ["N", 0.8213, 0.5598, 0.7405], ["O", 0.9571, 0.9641, 0.9651], ["O", 0.7445, 0.2654, 0.9041], ["B", 0.7752, 0.1707, 0.9154], ["O", 0.0945, 0.7795, 0.7257], ["N", 0.3469, 0.7039, 0.6252], ["O", 0.6705, 0.8399, 0.6213], ["O", 0.926, 0.9554, 0.8774], ["O", 0.5159, 0.4888, 0.9652], ["N", 0.0078, 0.0091, 0.6242], ["In", 0.1736, 0.4733, 0.7033], ["O", 0.5104, 0.9307, 0.7312], ["In", 0.5226, 0.8577, 0.9452], ["O", 0.7542, 0.6423, 0.8175], ["O", 0.0256, 0.7911, 0.6653], ["O", 0.256, 0.8266, 0.7788], ["In", 0.9837, 0.1611, 0.8077], ["O", 0.0671, 0.498, 0.7418], ["B", 0.0171, 0.5823, 0.8966], ["In", 0.8975, 0.686, 0.7008], ["In", 0.5811, 0.4227, 0.8236], ["O", 0.9288, 0.226, 0.9213], ["O", 0.7748, 0.1133, 0.7922], ["O", 0.2297, 0.4121, 0.7424], ["In", 0.219, 0.5186, 0.9291], ["O", 0.3734, 0.9848, 0.9196], ["O", 0.0421, 0.4932, 0.8772], ["In", 0.6444, 0.6552, 0.9003], ["O", 0.9545, 0.3406, 0.8281], ["O", 0.9665, 0.8032, 0.7795], ["O", 0.1764, 0.3426, 0.6209], ["O", 0.4796, 0.0042, 0.8573], ["B", 0.338, 0.9699, 0.7709], ["In", 0.5631, 0.9128, 0.8828], ["O", 0.6894, 0.0234, 0.9174], ["N", 0.6562, 0.1142, 0.6668], ["O", 0.9293, 0.9035, 0.7198], ["O", 0.0148, 0.3384, 0.675], ["O", 0.0077, 0.5277, 0.9665], ["O", 0.251, 0.6773, 0.6859], ["O", 0.2084, 0.1817, 0.6741], ["O", 0.0059, 0.5091, 0.622], ["N", 0.1049, 0.6351, 0.9216], ["B", 0.1344, 0.4399, 0.7576], ["O", 0.5087, 0.5037, 0.621], ["O", 0.6902, 0.8297, 0.9656], ["O", 0.4892, 0.7256, 0.9093], ["N", 0.5179, 0.4109, 0.779], ["In", 0.3454, 0.5244, 0.6411], ["N", 0.2208, 0.3687, 0.9012], ["O", 0.1386, 0.789, 0.9649], ["B", 0.7602, 0.4164, 0.7362], ["In", 0.3077, 0.8782, 0.7114], ["In", 0.0435, 0.6605, 0.7637], ["In", 0.0204, 0.1789, 0.6507], ["In", 0.3358, 0.3676, 0.8645], ["O", 0.4716, 0.3214, 0.6721], ["O", 0.0054, 0.5549, 0.8048], ["In", 0.0912, 0.98, 0.7508], ["In", 0.6652, 0.5047, 0.6513], ["In", 0.9794, 0.8308, 0.8248], ["O", 0.0889, 0.9838, 0.9132], ["O", 0.6689, 0.3378, 0.6218], ["N", 0.1185, 0.411, 0.7875], ["N", 0.4811, 0.0045, 0.9647], ["O", 0.3415, 0.1647, 0.6206], ["N", 0.3351, 0.1331, 0.9593], ["O", 0.1326, 0.2401, 0.8426], ["O", 0.914, 0.6139, 0.8864], ["N", 0.1209, 0.3139, 0.9599], ["O", 0.8119, 0.0387, 0.7281], ["In", 0.8409, 0.8348, 0.6476], ["O", 0.8194, 0.6612, 0.6201], ["B", 0.869, 0.9823, 0.709], ["In", 0.4953, 0.2334, 0.7568], ["O", 0.8676, 0.9451, 0.8279], ["B", 0.3912, 0.0404, 0.947], ["B", 0.603, 0.4437, 0.9514], ["O", 0.8302, 0.8332, 0.9225], ["In", 0.1475, 0.6925, 0.6484], ["N", 0.3131, 0.035, 0.7454], ["B", 0.8237, 0.9546, 0.8574], ["In", 0.675, 0.1311, 0.8293], ["In", 0.3022, 0.3729, 0.7863], ["B", 0.9507, 0.927, 0.9047], ["O", 0.8552, 0.1846, 0.6208], ["O", 0.8181, 0.4796, 0.6754], ["O", 0.3416, 0.6628, 0.9642], ["O", 0.8062, 0.0838, 0.8603], ["In", 0.5894, 0.3092, 0.8887], ["O", 0.6769, 0.8179, 0.8627], ["O", 0.7159, 0.681, 0.6777], ["In", 0.1757, 0.9969, 0.6483], ["N", 0.3645, 0.2071, 0.8863], ["In", 0.8925, 0.4986, 0.8479], ["In", 0.2469, 0.21, 0.9268], ["In", 0.8428, 0.3321, 0.6508], ["B", 0.0297, 0.4384, 0.8067], ["In", 0.022, 0.2833, 0.8752], ["O", 0.3352, 0.4376, 0.6806], ["O", 0.1333, 0.1439, 0.7809], ["In", 0.595, 0.7219, 0.8215], ["O", 0.1785, 0.8471, 0.6178], ["N", 0.6864, 0.2743, 0.7353], ["In", 0.2507, 0.9804, 0.8834], ["O", 0.6594, 0.3675, 0.9649], ["O", 0.6235, 0.4715, 0.9229], ["O", 0.8692, 0.0024, 0.6796], ["O", 0.6257, 0.7479, 0.7758], ["O", 0.4984, 0.0188, 0.6169], ["B", 0.9717, 0.2394, 0.9503], ["In", 0.3328, 0.8726, 0.8233], ["B", 0.3376, 0.3079, 0.6762], ["O", 0.5761, 0.5011, 0.8685], ["O", 0.5207, 0.8669, 0.8125], ["O", 0.8268, 0.7003, 0.9654], ["B", 0.8367, 0.8326, 0.9547]]}, "structure_after_r2scan": {"lattice_angstrom": [[9.228, 5.328, 0.0], [-9.228, 5.328, 0.0], [0.0, 0.0, 46.806]], "sites_fractional": [["Si", 0.003, 0.5022, 0.5865], ["Si", 0.1697, 0.8365, 0.5836], ["Si", 0.0034, 0.0018, 0.5869], ["Si", 0.1695, 0.3353, 0.5856], ["Si", 0.3385, 0.677, 0.5871], ["Si", 0.3361, 0.1666, 0.5859], ["Si", 0.5047, 0.5021, 0.5855], ["Si", 0.6699, 0.8361, 0.5856], ["Si", 0.5016, 0.0054, 0.583], ["Si", 0.6691, 0.3342, 0.5858], ["Si", 0.8334, 0.6658, 0.5854], ["Si", 0.8387, 0.1699, 0.5859], ["C", 0.1692, 0.6678, 0.5725], ["C", 0.3346, 0.003, 0.5704], ["C", 0.1696, 0.1686, 0.5728], ["C", 0.3371, 0.5054, 0.5737], ["C", 0.5038, 0.8373, 0.5722], ["C", 0.5027, 0.3347, 0.5726], ["C", 0.6683, 0.6688, 0.572], ["C", 0.8366, 0.0021, 0.5727], ["C", 0.672, 0.1708, 0.5719], ["C", 0.8356, 0.5002, 0.5726], ["C", 0.0002, 0.8342, 0.5722], ["C", 0.0038, 0.3366, 0.5724], ["Si", 0.1671, 0.6662, 0.5319], ["Si", 0.3332, 0.0008, 0.531], ["Si", 0.1669, 0.1665, 0.5321], ["Si", 0.3339, 0.5013, 0.5323], ["Si", 0.5003, 0.8333, 0.5317], ["Si", 0.5004, 0.3333, 0.532], ["Si", 0.6669, 0.6671, 0.5317], ["Si", 0.834, 0.0003, 0.5321], ["Si", 0.6682, 0.1679, 0.5316], ["Si", 0.8337, 0.4997, 0.532], ["Si", 0.9995, 0.8336, 0.5319], ["Si", 0.0005, 0.3339, 0.532], ["C", 0.1667, 0.5, 0.5184], ["C", 0.3333, 0.8333, 0.5184], ["C", 0.1667, 1.0, 0.5184], ["C", 0.3333, 0.3333, 0.5184], ["C", 0.5, 0.6667, 0.5184], ["C", 0.5, 0.1667, 0.5184], ["C", 0.6667, 0.5, 0.5184], ["C", 0.8333, 0.8333, 0.5184], ["C", 0.6667, 1.0, 0.5184], ["C", 0.8333, 0.3333, 0.5184], ["C", 0.0, 0.6667, 0.5184], ["C", 0.0, 0.1667, 0.5184], ["Si", 0.1667, 0.5, 0.4779], ["Si", 0.3333, 0.8333, 0.4779], ["Si", 0.1667, 1.0, 0.4779], ["Si", 0.3333, 0.3333, 0.4779], ["Si", 0.5, 0.6667, 0.4779], ["Si", 0.5, 0.1667, 0.4779], ["Si", 0.6667, 0.5, 0.4779], ["Si", 0.8333, 0.8333, 0.4779], ["Si", 0.6667, 1.0, 0.4779], ["Si", 0.8333, 0.3333, 0.4779], ["Si", 0.0, 0.6667, 0.4779], ["Si", 0.0, 0.1667, 0.4779], ["C", 0.1667, 0.6667, 0.4644], ["C", 0.3333, 0.0, 0.4644], ["C", 0.1667, 0.1667, 0.4644], ["C", 0.3333, 0.5, 0.4644], ["C", 0.5, 0.8333, 0.4644], ["C", 0.5, 0.3333, 0.4644], ["C", 0.6667, 0.6667, 0.4644], ["C", 0.8333, 0.0, 0.4644], ["C", 0.6667, 0.1667, 0.4644], ["C", 0.8333, 0.5, 0.4644], ["C", 0.0, 0.8333, 0.4644], ["C", 0.0, 0.3333, 0.4644], ["Si", 0.1667, 0.6667, 0.4241], ["Si", 0.3333, 0.0, 0.4241], ["Si", 0.1667, 0.1667, 0.4241], ["Si", 0.3333, 0.5, 0.4241], ["Si", 0.5, 0.8333, 0.4241], ["Si", 0.5, 0.3333, 0.4241], ["Si", 0.6667, 0.6667, 0.4241], ["Si", 0.8333, 0.0, 0.4241], ["Si", 0.6667, 0.1667, 0.4241], ["Si", 0.8333, 0.5, 0.4241], ["Si", 0.0, 0.8333, 0.4241], ["Si", 0.0, 0.3333, 0.4241], ["C", 1.0, 0.5, 0.4108], ["C", 0.1667, 0.8333, 0.4108], ["C", 0.0, 0.0, 0.4108], ["C", 0.1667, 0.3333, 0.4108], ["C", 0.3333, 0.6667, 0.4108], ["C", 0.3333, 0.1667, 0.4108], ["C", 0.5, 0.5, 0.4108], ["C", 0.6667, 0.8333, 0.4108], ["C", 0.5, 1.0, 0.4108], ["C", 0.6667, 0.3333, 0.4108], ["C", 0.8333, 0.6667, 0.4108], ["C", 0.8333, 0.1667, 0.4108], ["Si", 1.0, 0.5, 0.3703], ["Si", 0.1667, 0.8333, 0.3703], ["Si", 0.0, 0.0, 0.3703], ["Si", 0.1667, 0.3333, 0.3703], ["Si", 0.3333, 0.6667, 0.3703], ["Si", 0.3333, 0.1667, 0.3703], ["Si", 0.5, 0.5, 0.3703], ["Si", 0.6667, 0.8333, 0.3703], ["Si", 0.5, 1.0, 0.3703], ["Si", 0.6667, 0.3333, 0.3703], ["Si", 0.8333, 0.6667, 0.3703], ["Si", 0.8333, 0.1667, 0.3703], ["C", 0.1667, 0.6667, 0.3568], ["C", 0.3333, 0.0, 0.3568], ["C", 0.1667, 0.1667, 0.3568], ["C", 0.3333, 0.5, 0.3568], ["C", 0.5, 0.8333, 0.3568], ["C", 0.5, 0.3333, 0.3568], ["C", 0.6667, 0.6667, 0.3568], ["C", 0.8333, 0.0, 0.3568], ["C", 0.6667, 0.1667, 0.3568], ["C", 0.8333, 0.5, 0.3568], ["C", 0.0, 0.8333, 0.3568], ["C", 0.0, 0.3333, 0.3568], ["H", 0.1667, 0.6667, 0.334], ["H", 0.3333, 0.0, 0.334], ["H", 0.1667, 0.1667, 0.334], ["H", 0.3333, 0.5, 0.334], ["H", 0.5, 0.8333, 0.334], ["H", 0.5, 0.3333, 0.334], ["H", 0.6667, 0.6667, 0.334], ["H", 0.8333, 0.0, 0.334], ["H", 0.6667, 0.1667, 0.334], ["H", 0.8333, 0.5, 0.334], ["H", 0.0, 0.8333, 0.334], ["H", 0.0, 0.3333, 0.334], ["Si", 0.9982, 0.5018, 0.0013], ["Si", 0.16, 0.8231, 0.9998], ["Si", 0.9921, 0.9918, 0.9996], ["Si", 0.1551, 0.3255, 0.9971], ["Si", 0.3312, 0.661, 0.9997], ["Si", 0.3292, 0.1555, 0.9963], ["Si", 0.4975, 0.4928, 0.0006], ["Si", 0.6682, 0.8299, 0.0016], ["Si", 0.4935, 0.9999, 0.0003], ["Si", 0.6623, 0.3357, 0.9999], ["Si", 0.83, 0.6688, 0.0003], ["Si", 0.8316, 0.1664, 0.0018], ["C", 0.1675, 0.6635, 0.0143], ["C", 0.3253, 0.9934, 0.0133], ["C", 0.1629, 0.1618, 0.0102], ["C", 0.3279, 0.492, 0.0116], ["C", 0.4994, 0.8316, 0.0123], ["C", 0.4927, 0.3252, 0.0134], ["C", 0.6618, 0.6617, 0.0144], ["C", 0.8311, 0.9988, 0.0144], ["C", 0.6641, 0.1677, 0.0127], ["C", 0.8304, 0.501, 0.0131], ["C", 0.9983, 0.8306, 0.0138], ["C", 0.9976, 0.3338, 0.0138], ["Si", 0.1674, 0.6665, 0.0541], ["Si", 0.3312, 0.999, 0.0534], ["Si", 0.1665, 0.1658, 0.0524], ["Si", 0.3316, 0.4977, 0.053], ["Si", 0.4999, 0.833, 0.0535], ["Si", 0.4979, 0.331, 0.0535], ["Si", 0.6658, 0.6655, 0.0542], ["Si", 0.8331, 0.9998, 0.0542], ["Si", 0.6661, 0.1673, 0.0535], ["Si", 0.8326, 0.5004, 0.0537], ["Si", 0.0002, 0.8331, 0.0538], ["Si", 0.0003, 0.3339, 0.0538], ["C", 0.1667, 0.5, 0.0671], ["C", 0.3333, 0.8333, 0.0671], ["C", 0.1667, 1.0, 0.0671], ["C", 0.3333, 0.3333, 0.0671], ["C", 0.5, 0.6667, 0.0671], ["C", 0.5, 0.1667, 0.0671], ["C", 0.6667, 0.5, 0.0671], ["C", 0.8333, 0.8333, 0.0671], ["C", 0.6667, 1.0, 0.0671], ["C", 0.8333, 0.3333, 0.0671], ["C", 0.0, 0.6667, 0.0671], ["C", 0.0, 0.1667, 0.0671], ["Si", 0.1667, 0.5, 0.1076], ["Si", 0.3333, 0.8333, 0.1076], ["Si", 0.1667, 1.0, 0.1076], ["Si", 0.3333, 0.3333, 0.1076], ["Si", 0.5, 0.6667, 0.1076], ["Si", 0.5, 0.1667, 0.1076], ["Si", 0.6667, 0.5, 0.1076], ["Si", 0.8333, 0.8333, 0.1076], ["Si", 0.6667, 1.0, 0.1076], ["Si", 0.8333, 0.3333, 0.1076], ["Si", 0.0, 0.6667, 0.1076], ["Si", 0.0, 0.1667, 0.1076], ["C", 0.1667, 0.6667, 0.1211], ["C", 0.3333, 0.0, 0.1211], ["C", 0.1667, 0.1667, 0.1211], ["C", 0.3333, 0.5, 0.1211], ["C", 0.5, 0.8333, 0.1211], ["C", 0.5, 0.3333, 0.1211], ["C", 0.6667, 0.6667, 0.1211], ["C", 0.8333, 0.0, 0.1211], ["C", 0.6667, 0.1667, 0.1211], ["C", 0.8333, 0.5, 0.1211], ["C", 0.0, 0.8333, 0.1211], ["C", 0.0, 0.3333, 0.1211], ["Si", 0.1667, 0.6667, 0.1614], ["Si", 0.3333, 0.0, 0.1614], ["Si", 0.1667, 0.1667, 0.1614], ["Si", 0.3333, 0.5, 0.1614], ["Si", 0.5, 0.8333, 0.1614], ["Si", 0.5, 0.3333, 0.1614], ["Si", 0.6667, 0.6667, 0.1614], ["Si", 0.8333, 0.0, 0.1614], ["Si", 0.6667, 0.1667, 0.1614], ["Si", 0.8333, 0.5, 0.1614], ["Si", 0.0, 0.8333, 0.1614], ["Si", 0.0, 0.3333, 0.1614], ["C", 1.0, 0.5, 0.1747], ["C", 0.1667, 0.8333, 0.1747], ["C", 0.0, 0.0, 0.1747], ["C", 0.1667, 0.3333, 0.1747], ["C", 0.3333, 0.6667, 0.1747], ["C", 0.3333, 0.1667, 0.1747], ["C", 0.5, 0.5, 0.1747], ["C", 0.6667, 0.8333, 0.1747], ["C", 0.5, 1.0, 0.1747], ["C", 0.6667, 0.3333, 0.1747], ["C", 0.8333, 0.6667, 0.1747], ["C", 0.8333, 0.1667, 0.1747], ["Si", 1.0, 0.5, 0.2152], ["Si", 0.1667, 0.8333, 0.2152], ["Si", 0.0, 0.0, 0.2152], ["Si", 0.1667, 0.3333, 0.2152], ["Si", 0.3333, 0.6667, 0.2152], ["Si", 0.3333, 0.1667, 0.2152], ["Si", 0.5, 0.5, 0.2152], ["Si", 0.6667, 0.8333, 0.2152], ["Si", 0.5, 1.0, 0.2152], ["Si", 0.6667, 0.3333, 0.2152], ["Si", 0.8333, 0.6667, 0.2152], ["Si", 0.8333, 0.1667, 0.2152], ["C", 0.1667, 0.6667, 0.2286], ["C", 0.3333, 0.0, 0.2286], ["C", 0.1667, 0.1667, 0.2286], ["C", 0.3333, 0.5, 0.2286], ["C", 0.5, 0.8333, 0.2286], ["C", 0.5, 0.3333, 0.2286], ["C", 0.6667, 0.6667, 0.2286], ["C", 0.8333, 0.0, 0.2286], ["C", 0.6667, 0.1667, 0.2286], ["C", 0.8333, 0.5, 0.2286], ["C", 0.0, 0.8333, 0.2286], ["C", 0.0, 0.3333, 0.2286], ["H", 0.1667, 0.6667, 0.2515], ["H", 0.3333, 0.0, 0.2515], ["H", 0.1667, 0.1667, 0.2515], ["H", 0.3333, 0.5, 0.2515], ["H", 0.5, 0.8333, 0.2515], ["H", 0.5, 0.3333, 0.2515], ["H", 0.6667, 0.6667, 0.2515], ["H", 0.8333, 0.0, 0.2515], ["H", 0.6667, 0.1667, 0.2515], ["H", 0.8333, 0.5, 0.2515], ["H", 0.0, 0.8333, 0.2515], ["H", 0.0, 0.3333, 0.2515], ["In", 0.6883, 0.0957, 0.7107], ["O", 0.3321, 0.9562, 0.6703], ["B", 0.0808, 0.6543, 0.9508], ["N", 0.6786, 0.3213, 0.8462], ["In", 0.7186, 0.6161, 0.7706], ["In", 0.5397, 0.8936, 0.6455], ["O", 0.4506, 0.0338, 0.7878], ["In", 0.5861, 0.9091, 0.7731], ["N", 0.1498, 0.8393, 0.8468], ["O", 0.4078, 0.4754, 0.8241], ["O", 0.8476, 0.1755, 0.9669], ["In", 0.4961, 0.152, 0.6503], ["N", 0.8143, 0.5465, 0.74], ["O", 0.9539, 0.9601, 0.9653], ["O", 0.7431, 0.2558, 0.9036], ["B", 0.7728, 0.1606, 0.9154], ["O", 0.0919, 0.7618, 0.7253], ["N", 0.3459, 0.6975, 0.6257], ["O", 0.6693, 0.8348, 0.6212], ["O", 0.9192, 0.9313, 0.8769], ["O", 0.5129, 0.4843, 0.9653], ["N", 0.0066, 0.002, 0.624], ["In", 0.1692, 0.4588, 0.7037], ["O", 0.5101, 0.9144, 0.7319], ["In", 0.5202, 0.8519, 0.9459], ["O", 0.7539, 0.625, 0.8179], ["O", 0.0259, 0.7813, 0.6653], ["O", 0.2428, 0.8094, 0.7791], ["In", 0.9748, 0.1441, 0.8079], ["O", 0.0595, 0.4783, 0.7421], ["B", 0.0189, 0.5802, 0.8968], ["In", 0.8946, 0.6754, 0.7002], ["In", 0.5739, 0.4072, 0.8238], ["O", 0.9258, 0.2141, 0.9212], ["O", 0.7541, 0.0842, 0.7952], ["O", 0.2206, 0.3917, 0.7435], ["In", 0.2206, 0.5147, 0.9296], ["O", 0.3699, 0.9792, 0.9192], ["O", 0.0416, 0.492, 0.8765], ["In", 0.639, 0.6481, 0.9007], ["O", 0.9395, 0.324, 0.8288], ["O", 0.9601, 0.7887, 0.779], ["O", 0.1753, 0.3384, 0.621], ["O", 0.4871, 0.9961, 0.8547], ["B", 0.3296, 0.9495, 0.7703], ["In", 0.5561, 0.9033, 0.8831], ["O", 0.6841, 0.0138, 0.9175], ["N", 0.6519, 0.102, 0.6677], ["O", 0.9329, 0.8943, 0.7183], ["O", 0.0121, 0.3292, 0.6747], ["O", 0.0078, 0.525, 0.9665], ["O", 0.2484, 0.6638, 0.6864], ["O", 0.2057, 0.1723, 0.6744], ["O", 0.0038, 0.5026, 0.6221], ["N", 0.1078, 0.6316, 0.9216], ["B", 0.1213, 0.4155, 0.7582], ["O", 0.5068, 0.4998, 0.6211], ["O", 0.6879, 0.826, 0.9659], ["O", 0.482, 0.7168, 0.9097], ["N", 0.5132, 0.3914, 0.779], ["In", 0.3434, 0.5174, 0.6415], ["N", 0.2187, 0.3641, 0.9011], ["O", 0.1376, 0.7858, 0.9648], ["B", 0.7551, 0.403, 0.735], ["In", 0.306, 0.865, 0.7109], ["In", 0.0343, 0.6425, 0.7631], ["In", 0.0183, 0.1717, 0.6496], ["In", 0.3291, 0.3555, 0.8646], ["O", 0.4693, 0.3129, 0.6724], ["O", 0.9972, 0.5375, 0.8045], ["In", 0.0861, 0.9645, 0.7505], ["In", 0.6623, 0.4957, 0.6507], ["In", 0.9774, 0.8252, 0.8237], ["O", 0.0829, 0.9798, 0.9137], ["O", 0.6674, 0.3312, 0.622], ["N", 0.0983, 0.3804, 0.7879], ["N", 0.4774, 0.9992, 0.9645], ["O", 0.3405, 0.1592, 0.6209], ["N", 0.3332, 0.1293, 0.9592], ["O", 0.1236, 0.2276, 0.8431], ["O", 0.9147, 0.6124, 0.8873], ["N", 0.1198, 0.3085, 0.9597], ["O", 0.8401, 0.0509, 0.7268], ["In", 0.8381, 0.8264, 0.6468], ["O", 0.8181, 0.6542, 0.62], ["B", 0.8798, 0.9805, 0.7078], ["In", 0.494, 0.2149, 0.7568], ["O", 0.8604, 0.9316, 0.8281], ["B", 0.3883, 0.0356, 0.9469], ["B", 0.6001, 0.4387, 0.9518], ["O", 0.8249, 0.8257, 0.9229], ["In", 0.149, 0.6855, 0.648], ["N", 0.3078, 0.0192, 0.7455], ["B", 0.8195, 0.9419, 0.8578], ["In", 0.6901, 0.1415, 0.8324], ["In", 0.2935, 0.3497, 0.7862], ["B", 0.9442, 0.915, 0.9049], ["O", 0.8516, 0.1778, 0.6209], ["O", 0.8118, 0.4673, 0.6758], ["O", 0.3404, 0.6589, 0.9644], ["O", 0.8086, 0.074, 0.8619], ["In", 0.5863, 0.303, 0.89], ["O", 0.6691, 0.8093, 0.8627], ["O", 0.7141, 0.6719, 0.6772], ["In", 0.1731, 0.9886, 0.6479], ["N", 0.361, 0.1992, 0.8866], ["In", 0.8919, 0.5038, 0.8481], ["In", 0.2411, 0.2061, 0.9279], ["In", 0.84, 0.324, 0.6506], ["B", 0.0152, 0.4176, 0.8068], ["In", 0.0193, 0.2796, 0.8758], ["O", 0.332, 0.4279, 0.681], ["O", 0.1286, 0.1218, 0.7825], ["In", 0.5881, 0.7, 0.8229], ["O", 0.1787, 0.8414, 0.6179], ["N", 0.6841, 0.2605, 0.735], ["In", 0.239, 0.9723, 0.8843], ["O", 0.6584, 0.3648, 0.9652], ["O", 0.6189, 0.4642, 0.9231], ["O", 0.8705, 0.9925, 0.6784], ["O", 0.6329, 0.7427, 0.7778], ["O", 0.4989, 0.0141, 0.6172], ["B", 0.9702, 0.2336, 0.9502], ["In", 0.3233, 0.8564, 0.824], ["B", 0.3348, 0.2984, 0.6762], ["O", 0.5692, 0.4981, 0.8684], ["O", 0.4706, 0.7995, 0.8116], ["O", 0.8241, 0.6962, 0.9656], ["B", 0.8327, 0.828, 0.9553]]}, "definitions": "The barrier for holes is the channel's valence edge less the insulator's, and that for electrons is the insulator's conduction edge less the channel's. By our own rule, the glass's valence edge passes over one filled level for every 20 anions, which in oxides usually puts it 0.2 to 0.7 eV under the highest, and with nitrogen can put it further. Its conduction edge passes over up to as many empty levels that are spread over fewer than ten atoms.", "notes_on_the_results": {"known_limit": "Against 12 measured cases on GaN and SiC, ten of this method's conduction edges were within about 0.8 eV, as often high as low. MgO's was about 3 eV too low, and that of an oxide of Al and Ti 1.5 eV too high. So a change in the barrier for electrons between insulators was no better than predicting none. "}, "run_times": ["r²SCAN and HSE06 on the channel's crystal (8 atoms): 8 s on 16 vCPUs (Intel Xeon).", "melt, quench and vibrations of the glass with PET-MAD, 6 runs (125 atoms): 2,377 to 2,648 s each on 4 vCPUs (AMD EPYC).", "r²SCAN relaxation of the glass in the DFT code, 6 runs (125 atoms): 367 to 990 s each on 16 vCPUs (AMD EPYC, Intel Xeon).", "levels of the glass in the DFT code, once with HSE06 and twice with dielectric-dependent PBE0, 5 runs (125 atoms): 336 to 1,055 s each on 16 vCPUs (AMD EPYC, Intel Xeon).", "melt and quench of the insulator on the channel with PET-MAD, 10 runs (297 atoms): 1,058 to 1,711 s each on 16 vCPUs (AMD EPYC, Intel Xeon).", "r²SCAN relaxation of the stack in the DFT code, 10 runs (393 atoms): 274 to 633 s each on 16 vCPUs (AMD EPYC, Intel Xeon)."]}